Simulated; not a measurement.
{"formula": "SrCrSn(PO4)3", "space_group": "R-3", "property": "electric field gradients and quadrupole couplings", "method": {"name": "r²SCAN+U (U = 1 eV on Cr)", "program": "dft", "known_error": "In our tests on 74 crystals, none a known magnet or with a U, 83 quadrupole couplings lay typically 10% from the measured ones, but small ones can be far off, and in four salts with nearly degenerate d orbitals Fe's Mössbauer splittings were mostly 1.6 to 3 times too large."}, "notes": ["The gradients are for atoms at rest. Vzz is the tensor's principal value of largest size. A coupling is the size of eQVzz/h, for the isotope's tabulated quadrupole moment Q (Stone, IAEA, INDC(NDS)-0833, 2021). A site's number counts its element's sites in the structure's order.", "Spin–orbit coupling is left out, which can move the gradients at and beside Sn. In our tests it moved some heavy elements' by next to nothing, and Bi's in Bi₂Se₃ by over half.", "The gradients are those of the magnetic state, whose order, uneven filling of the orbitals or slight distortion can give a site a gradient or an asymmetry that the structure's symmetry forbids. Where it makes a site's atoms differ, the largest is given. An NQR line leaves out the hyperfine field of that order, which would split it.", "The remaining notes are on the crystal's structure and ground state.", "In our tests on oxides, the gap in r²SCAN with a U missed measured ones by 0.5 eV on average, and was about as often too wide as too narrow.", "r²SCAN+U can choose the wrong magnetic order, or give one to a crystal that really has none."], "caution": "Some of these results are doubtful; see the notes after them.", "structure": {"cell": {"a": 8.344, "c": 22.941}, "sites": [["Sr", "3a", 0, 0, 0], ["Sr", "3b", 0, 0, 0.5], ["Cr", "6c", 0, 0, 0.1511], ["Sn", "6c", 0, 0, 0.352], ["P", "18f", 0.004, 0.2916, 0.7522], ["O", "18f", 0.0174, 0.2145, 0.6924], ["O", "18f", 0.0273, 0.8308, 0.5881], ["O", "18f", 0.0703, 0.8489, 0.1986], ["O", "18f", 0.0706, 0.8629, 0.9049]], "relaxed_in": "r²SCAN+U (U = 1 eV on Cr)", "starting_structure": "a calculated one from the Open Quantum Materials Database"}, "values": {"sites": {"Sr1": {"Vzz_1e21_V_per_m2": -12.8, "asymmetry": 0.0, "isotope": "87Sr", "quadrupole_coupling_size_MHz": 94.5, "highest_NQR_line_MHz": 15.7}, "Sr2": {"Vzz_1e21_V_per_m2": -12.6, "asymmetry": 0.0, "isotope": "87Sr", "quadrupole_coupling_size_MHz": 92.7, "highest_NQR_line_MHz": 15.5}, "Cr": {"Vzz_1e21_V_per_m2": -0.3, "asymmetry": 0.0, "isotope": "53Cr", "quadrupole_coupling_size_MHz": 1.09, "highest_NQR_line_MHz": 0.544}, "Sn": {"Vzz_1e21_V_per_m2": -1.27, "asymmetry": 0.0}, "P": {"Vzz_1e21_V_per_m2": -2.06, "asymmetry": 1.0}, "O1": {"Vzz_1e21_V_per_m2": 11.7, "asymmetry": 0.36, "Vzz_axis": "at 13° to its shortest bond (to P)", "isotope": "17O", "quadrupole_coupling_size_MHz": 7.24, "highest_NQR_line_MHz": 2.12}, "O2": {"Vzz_1e21_V_per_m2": 10.8, "asymmetry": 0.5, "Vzz_axis": "at 16° to its shortest bond (to P)", "isotope": "17O", "quadrupole_coupling_size_MHz": 6.66, "highest_NQR_line_MHz": 1.91}, "O3": {"Vzz_1e21_V_per_m2": 9.75, "asymmetry": 0.27, "Vzz_axis": "towards a neighbouring P", "isotope": "17O", "quadrupole_coupling_size_MHz": 6.03, "highest_NQR_line_MHz": 1.78}, "O4": {"Vzz_1e21_V_per_m2": 9.57, "asymmetry": 0.36, "Vzz_axis": "towards a neighbouring P", "isotope": "17O", "quadrupole_coupling_size_MHz": 5.93, "highest_NQR_line_MHz": 1.73}}}, "ground_state": {"method": "r²SCAN+U", "program": "dft", "energy_above_hull_meV_per_atom": 3, "magnetic_order": "antiferromagnetic"}, "notes_on_the_results": {"notes": ["By Löwdin's projections, O1's p orbital along the axis of Vzz holds 1.52 electrons, and the two across it 1.81 each on average; O2's p orbital along the axis of Vzz holds 1.53 electrons, and the two across it 1.80 each on average; O3's p orbital along the axis of Vzz holds 1.55 electrons, and the two across it 1.78 each on average. These counts move charge from anions to cations, so they compare only between sites with like neighbours, and to about 0.03 electron. In our tests such counts followed large changes of a gradient, but not always those of about 10%.", "Where the asymmetry is near 1, Vzz's sign and axis say little."]}, "run_times": {"this_property": ["r²SCAN+U single point with electric field gradients (36 atoms, 98 k-points, spin-polarised): 51 s on 16 vCPUs (AMD EPYC).", "r²SCAN+U single point (36 atoms, 98 k-points, spin-polarised): 65 s on 16 vCPUs (AMD EPYC).", "Together these used 31 vCPU-minutes."]}}